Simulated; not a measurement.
{"formula": "CrV2Te4", "space_group": "Cm", "property": "orbital make-up of the electronic states", "method": {"name": "r²SCAN, with Löwdin's projections of the states", "program": "our DFT code", "known_error": "In our tests on 61 crystals, our DFT code and VASP agreed within 0.05 eV on a centre and 1 point on a share nine times in ten, but another choice of orbitals often changes a share by 10 to 60% of itself, and typically moves a centre by 0.1 eV, or by 0.3 for an early metal's d and 0.7 for a metal's p."}, "notes": ["Our DFT code projects the states on free atoms' orbitals, made orthogonal by Löwdin's method, and our own script averages over energy, so counts and shares are approximate.", "A shell's centre is the mean energy of the middle 80% of its filled states, over all its element's atoms, and its marks are the means around their 10% and 90% points. Its count includes its share of the bonds, so a formally empty shell has one too.", "Energies are from the Fermi level, and states are counted down to −17 eV. A shell may have gaps between its marks, so its centre is a mean and needn't be a level. Weight in a distant band can pull a mark far out, and the centre too.", "Densities of states are of both spins, and are converged to about 5%, except beside narrow peaks and in dips. Those at the Fermi level are averaged over about 0.1 eV, so beside a steep edge they take in its tail.", "The rest of the states lies in shells that aren't named, such as most elements' outer s, or in no orbital, as between the atoms. Most metals' empty p shells aren't projected on, so their neighbours' counts and shares take in part of that weight.", "These states are calculated without spin–orbit coupling, which would split Te 5p.", "The remaining notes are on the crystal's structure and ground state.", "r²SCAN can give a metal moments that are too large, or that the real one lacks, and can choose the wrong order."], "values": {"filled_shells": {"Cr 3d": {"electrons_per_atom": 4.9, "centre_eV": -2.24, "lower_mark_eV": -4.1, "upper_mark_eV": -1.0}, "V 3d": {"electrons_per_atom": 3.8, "centre_eV": -1.53, "lower_mark_eV": -3.8, "upper_mark_eV": -0.4}, "Te 5s": {"electrons_per_atom": 1.8, "centre_eV": -11.41, "lower_mark_eV": -12.2, "upper_mark_eV": -9.5}, "Te 5p": {"electrons_per_atom": 4.5, "centre_eV": -3.07, "lower_mark_eV": -5.0, "upper_mark_eV": -1.3}}, "states_at_the_fermi_level_per_eV_per_atom": 0.35, "mean_states_per_eV_per_atom_in_ranges_from_the_fermi_level": {"−1.5 to 0 eV": 0.75, "−0.3 to 0 eV": 0.47, "0 to 0.3 eV": 0.24, "0 to 1.5 eV": 0.4}, "shares_at_the_fermi_level_percent": {"V 3d": 60, "Te 5p": 28, "Cr 3d": 7, "Te 5s": 1, "the rest": 3}, "states_at_the_fermi_level_per_eV_per_atom_of_its_element": {"Cr 3d": 0.18, "V 3d": 0.73, "Te 5s": 0.007, "Te 5p": 0.17}}, "structure": {"cell": {"a": 14.066, "b": 4.03, "c": 7.01, "beta": 119.05}, "sites": [["Cr", "2a", 0, 0, 0], ["V", "2a", 0.2626, 0, 0.276], ["V", "2a", 0.5161, 0, 0.5499], ["Te", "2a", 0.1366, 0, 0.8258], ["Te", "2a", 0.3785, 0, 0.7313], ["Te", "2a", 0.629, 0, 0.3071], ["Te", "2a", 0.8908, 0, 0.2449]], "relaxed_in": "r²SCAN", "starting_structure": "a calculated one from the Materials Project"}, "ground_state": {"method": "r²SCAN", "program": "our DFT code", "energy_above_hull_meV_per_atom": 2, "magnetic_order": "ferromagnetic"}, "notes_on_the_results": {"notes": ["Within 1.5 eV of the Fermi level the density of states, per eV and atom and averaged over about 0.1 eV, is highest (1.20) at −0.85 eV. Within 1.5 eV of the Fermi level it is lowest (0.20) at +0.25 eV."]}, "run_times": {"this_property": ["Our DFT code, r²SCAN single point with density of states (7 atoms, 486 k-points, 3,179-point k-mesh for the density of states, spin-polarised): 3.0 min on 16 vCPUs (AMD EPYC)."]}}